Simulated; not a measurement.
{"series": "A molecule breaks one of a surface atom's bonds (the etchant: H₂O; the proton's relay: none; the surface: β-Si₃N₄(0001) with 6.0 Cl and 6.0 NH per nm²; the site: 1; the atom's end groups: Cl; the atom's bonds to the solid: 3; the kind of bond: one to the solid)", "what_changes": "the bond", "about": "These values are gathered from the members' own records, and the series may have further members that aren't given here. A pair of members is compared in the methods that have both. The methods disagree on it if two put it in opposite orders, each by more than any stated margin, and it's otherwise too close to tell if one is within that margin. Signs are counted likewise. A percentage is null where the mean size is within the margin. Agreement between methods doesn't show that they're right.", "quantities": [{"quantity": "the adsorption energy, in eV", "methods_and_checks": ["Plane-wave PAW DFT on slabs in VASP 6.6.1, with no zero-point terms. A learned potential proposed the structures, r²SCAN+rVV10 converged them, and any other method is a single point on those. Where 17 saddles from the same search were set against experiments, mostly for small molecules on silicon and metals, r²SCAN+rVV10's energy from the gas was off by 0.38 eV on average (70% of their mean size), and too low in 16. Against seven measured activation energies of eliminations from silanes, halodisilanes and germanes in the gas, r²SCAN+rVV10 with zero-point terms was off by 0.18 eV on average (8%), and missed our mark on the changes between like reactions (0.28 eV off, or about 100% of their mean size). On those molecules ωB97M-V (7%) and CCSD(T) (5%) met our marks. The highest step of one atom's removal didn't predict the measured activation energies of eight whole etches of Si and SiO₂, and missed our mark. Three of those, all by halogens or their atoms, had a stage for which no path to a stable product was found, and the other five were off by 0.8 eV on average (about 80%). These checks, and any counts of repeated searches, are from calculations in our DFT code, another code. The quickest 26 of 28 steps that were searched afresh in both codes had the same sort of outcome, though in one a search found only a part of the path. Their r²SCAN+rVV10 barriers and other energies differed by a mean 0.018 eV (under 2%), and by at most 0.05 eV but for two reaction energies (0.13 and 0.28 eV), whose searches probably found different products. The other 2 weren't compared. RPBE has no dispersion term, so can put a state that dispersion binds, as it does a large adsorbed molecule, far too high. The methods' agreement is therefore also counted without it. A value “on a cluster” is a hybrid's on the slab, corrected to the named method on a cluster that is cut from it, and so isn't independent of that hybrid's."], "members": [{"member": "to *N (a back bond)", "note": "Its own record lists a doubt.", "r²SCAN+rVV10": -0.17, "CCSD(T) on a cluster": -0.14, "HSE06-D3(BJ)": -0.16, "rev-vdW-DF2": -0.15, "RPBE": 0.03, "ωB97M-V on a cluster": -0.15}, {"member": "to *NH (a back bond)", "note": "Its own record lists a doubt. The bond may stay as a dative one, so this is an addition across it.", "r²SCAN+rVV10": -0.17, "CCSD(T) on a cluster": -0.15, "HSE06-D3(BJ)": -0.16, "rev-vdW-DF2": -0.15, "RPBE": 0.03, "ωB97M-V on a cluster": -0.15}], "agreement": {"margin": 0.03, "all methods but CCSD(T) on a cluster and RPBE and ωB97M-V on a cluster": {"on_each_member's_sign": {"agree": 2, "disagree": 0}, "on_each_pair's_order": {"agree": 0, "disagree": 0, "too_close_to_tell": 1}}, "all methods": {"on_each_member's_sign": {"agree": 0, "disagree": 0, "too_close_to_tell": 2}, "on_each_pair's_order": {"agree": 0, "disagree": 0, "too_close_to_tell": 1}}, "HSE06-D3(BJ) against r²SCAN+rVV10": {"on_each_member's_sign": {"agree": 2, "disagree": 0}, "on_each_pair's_order": {"agree": 0, "disagree": 0, "too_close_to_tell": 1}, "mean_difference": 0.01, "mean_absolute_difference_as_percent_of_the_mean_size": 5.9, "mean_absolute_difference_in_changes_between_members_as_percent_of_their_mean_size": null}, "rev-vdW-DF2 against r²SCAN+rVV10": {"on_each_member's_sign": {"agree": 2, "disagree": 0}, "on_each_pair's_order": {"agree": 0, "disagree": 0, "too_close_to_tell": 1}, "mean_difference": 0.02, "mean_absolute_difference_as_percent_of_the_mean_size": 11.8, "mean_absolute_difference_in_changes_between_members_as_percent_of_their_mean_size": null}, "CCSD(T) on a cluster against r²SCAN+rVV10": {"on_each_member's_sign": {"agree": 2, "disagree": 0}, "on_each_pair's_order": {"agree": 0, "disagree": 0, "too_close_to_tell": 1}, "mean_difference": 0.025, "mean_absolute_difference_as_percent_of_the_mean_size": 14.7, "mean_absolute_difference_in_changes_between_members_as_percent_of_their_mean_size": null}, "RPBE against r²SCAN+rVV10": {"on_each_member's_sign": {"agree": 0, "disagree": 0, "too_close_to_tell": 2}, "on_each_pair's_order": {"agree": 0, "disagree": 0, "too_close_to_tell": 1}, "mean_difference": 0.2, "mean_absolute_difference_as_percent_of_the_mean_size": 117.6, "mean_absolute_difference_in_changes_between_members_as_percent_of_their_mean_size": null}, "ωB97M-V on a cluster against r²SCAN+rVV10": {"on_each_member's_sign": {"agree": 2, "disagree": 0}, "on_each_pair's_order": {"agree": 0, "disagree": 0, "too_close_to_tell": 1}, "mean_difference": 0.02, "mean_absolute_difference_as_percent_of_the_mean_size": 11.8, "mean_absolute_difference_in_changes_between_members_as_percent_of_their_mean_size": null}}}, {"quantity": "the reaction energy, in eV", "methods_and_checks": ["Plane-wave PAW DFT on slabs in VASP 6.6.1, with no zero-point terms. A learned potential proposed the structures, r²SCAN+rVV10 converged them, and any other method is a single point on those. Where 17 saddles from the same search were set against experiments, mostly for small molecules on silicon and metals, r²SCAN+rVV10's energy from the gas was off by 0.38 eV on average (70% of their mean size), and too low in 16. Against seven measured activation energies of eliminations from silanes, halodisilanes and germanes in the gas, r²SCAN+rVV10 with zero-point terms was off by 0.18 eV on average (8%), and missed our mark on the changes between like reactions (0.28 eV off, or about 100% of their mean size). On those molecules ωB97M-V (7%) and CCSD(T) (5%) met our marks. The highest step of one atom's removal didn't predict the measured activation energies of eight whole etches of Si and SiO₂, and missed our mark. Three of those, all by halogens or their atoms, had a stage for which no path to a stable product was found, and the other five were off by 0.8 eV on average (about 80%). These checks, and any counts of repeated searches, are from calculations in our DFT code, another code. The quickest 26 of 28 steps that were searched afresh in both codes had the same sort of outcome, though in one a search found only a part of the path. Their r²SCAN+rVV10 barriers and other energies differed by a mean 0.018 eV (under 2%), and by at most 0.05 eV but for two reaction energies (0.13 and 0.28 eV), whose searches probably found different products. The other 2 weren't compared. RPBE has no dispersion term, so can put a state that dispersion binds, as it does a large adsorbed molecule, far too high. The methods' agreement is therefore also counted without it. A value “on a cluster” is a hybrid's on the slab, corrected to the named method on a cluster that is cut from it, and so isn't independent of that hybrid's."], "members": [{"member": "to *N (a back bond)", "note": "Its own record lists a doubt. It's to the lowest product found. The path's own is +0.44 eV in r²SCAN+rVV10.", "r²SCAN+rVV10": 0.32, "HSE06-D3(BJ)": 0.5, "rev-vdW-DF2": 0.39, "RPBE": 0.8}, {"member": "to *NH (a back bond)", "note": "Its own record lists a doubt. The bond may stay as a dative one, so this is an addition across it. It's to the lowest product found.", "r²SCAN+rVV10": 1.42, "HSE06-D3(BJ)": 1.53, "rev-vdW-DF2": 1.4, "RPBE": 2.18}], "agreement": {"margin": 0.03, "all methods but RPBE": {"on_each_member's_sign": {"agree": 2, "disagree": 0}, "on_each_pair's_order": {"agree": 1, "disagree": 0}}, "all methods": {"on_each_member's_sign": {"agree": 2, "disagree": 0}, "on_each_pair's_order": {"agree": 1, "disagree": 0}}, "HSE06-D3(BJ) against r²SCAN+rVV10": {"on_each_member's_sign": {"agree": 2, "disagree": 0}, "on_each_pair's_order": {"agree": 1, "disagree": 0}, "mean_difference": 0.145, "mean_absolute_difference_as_percent_of_the_mean_size": 16.7, "mean_absolute_difference_in_changes_between_members_as_percent_of_their_mean_size": 6.4}, "rev-vdW-DF2 against r²SCAN+rVV10": {"on_each_member's_sign": {"agree": 2, "disagree": 0}, "on_each_pair's_order": {"agree": 1, "disagree": 0}, "mean_difference": 0.025, "mean_absolute_difference_as_percent_of_the_mean_size": 5.2, "mean_absolute_difference_in_changes_between_members_as_percent_of_their_mean_size": 8.2}, "RPBE against r²SCAN+rVV10": {"on_each_member's_sign": {"agree": 2, "disagree": 0}, "on_each_pair's_order": {"agree": 1, "disagree": 0}, "mean_difference": 0.62, "mean_absolute_difference_as_percent_of_the_mean_size": 71.3, "mean_absolute_difference_in_changes_between_members_as_percent_of_their_mean_size": 25.5}}}]}